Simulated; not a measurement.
{"property": "binding energies and charge levels of a defect pair", "host": "wurtzite GaN", "formula": "GaN", "space_group": "P6_3mc", "defect": "As on a site of N next to an interstitial Ga", "symbol": "As_N–Ga_i", "method": "The defects' values and the gaps are calculated by DFT, and not measured. The main ones are the hybrid HSE06's, with r²SCAN's beside them where those were obtained. The program is the DFT code, a plane-wave PAW code, at 420 eV, with one mean-value k-point in each supercell. In every functional the cell is held at r²SCAN's lattice, and the host's sites and the distances between them are r²SCAN's. At each charge r²SCAN relaxed many starts in the small cell (sites, bonds made or broken, spins and random moves), and the best of those in the main cell. HSE06 then relaxed the best few at the charges that might be stable, with further starts where a carrier might settle on one atom. Charged cells have Kumagai and Oba's correction (Phys. Rev. B 89, 195205), by our own code, with the static permittivity. Band edges are the perfect crystal's in the same functional, a hybrid's from a coarse mesh plus r²SCAN's change to a fine one, and they aren't shifted to the measured gap. As a check of the size, r²SCAN's lowest structures were relaxed again in the large cell. There is no spin–orbit coupling, dispersion term or vibrational energy. Each run's spin is collinear and fixed. Open shells with no net spin were tried only on dangling bonds in a covalent crystal, or where some moments had turned over by themselves. Holes on separate anions were mostly tried only with parallel spins, so their net spin is undecided.", "known_error": "Against 60 measured levels of pairs, most of them in Si and none a deep one in an oxide, this method's HSE06 missed by 0.09 eV on average and by at most 0.42, so close levels or spins may be in the wrong order, and 14 of the 60 came out metastable or at or beyond a band's edge. Against 18 measured binding energies HSE06 missed by 0.21 eV on average and by at most 0.74, nearly always binding too strongly. Other functionals' values weren't checked against measurements. Levels in wide-gap oxides and nitrides are probably less sure, since they move with the share of exact exchange. The large cell moved about 95% of r²SCAN's levels and bindings by 0.09 eV or less, though it tends to move a layered host's further. Searching 61 defects again, with three times the random moves, found a lower state in HSE06 for 5 of them, by 0.2 to 0.5 eV, and at 7 of 183 stable charges.", "definitions": "The two parts are nearest neighbours of their kinds of site, and an interstitial lies beside its partner or on an atom beside it. A binding energy is the separate parts' energy less the pair's, so it's positive where they attract. At a fixed charge the parts share it in the cheapest way that their counted states allow, which may leave a hole (h⁺) or an electron (e⁻) to the crystal. At a given Fermi level each has its own stable charge, and electrons come and go at that level. A neutral defect is the lowest of its neutral state and its charged ones with their carriers given to the crystal, at the band's edge or self-trapped. Each charge has the lowest sites, shape and spin that were found for it, so a level may join states on unlike sites. Levels are thermodynamic. Stable charges, structures and unlabelled values are HSE06's. A level at or just beyond an edge is of a localised state, and may lie inside the real gap, above all where HSE06's is too narrow. Another functional's values are for the same charges, from its own valence band, and may lie outside its own gap. They're left out where no such state was obtained in it, or its lowest isn't counted. A state isn't counted if a carrier has over 30% of its weight spread on the far half of the atoms, so shallow, hydrogen-like levels are missing, and such a donor or acceptor shows as charged across the gap. Nor is one in which the host breaks down at an extreme charge, by joining its anions with more holes than the parts bring or by further atoms leaving their sites, though most that have a milder charge's shape do count, as do most pairs with v_O at +2. Such states weren't searched in full. A state's energy is its cell's less the perfect cell's, with its electrons exchanged at the valence band's top and no reservoir for its atoms. Its nearest atoms are in Å from its middle. An atom's moment is the spin in its share of the cell, which can be a neighbour's dangling bond's. A small v is a vacancy.", "notes_with_values_in_HSE06_unless_they_name_another_method": [], "band_gap_eV": {"HSE06": 3.2, "r2SCAN": 2.35}, "binding_energies": {"at_fixed_charge": [{"reaction": "As_N(0) + Ga_i(+3) → As_N–Ga_i(+3)", "binding_eV": {"HSE06": 0.72, "r2SCAN": 0.7, "r2SCAN_in_the_large_cell": 0.76}}, {"reaction": "As_N(0) + Ga_i(+1) → As_N–Ga_i(+1)", "binding_eV": {"HSE06": 0.72, "r2SCAN": 0.75, "r2SCAN_in_the_large_cell": 0.8}}], "by_fermi_level_in_HSE06": [{"fermi_level": "the valence band's top", "reaction": "As_N(+1) + Ga_i(+3) + e⁻ → As_N–Ga_i(+3)", "binding_eV": {"HSE06": 0.32}}, {"fermi_level": "mid-gap", "reaction": "As_N(0) + Ga_i(+3) → As_N–Ga_i(+3)", "binding_eV": {"HSE06": 0.72}}, {"fermi_level": "the conduction band's bottom", "reaction": "As_N(0) + Ga_i(+1) → As_N–Ga_i(+1)", "binding_eV": {"HSE06": 0.72}}], "between_neutral_defects_in_HSE06": {"binding_eV": {"HSE06": 0.72}, "with_their_carriers_in_the_crystal": ["As_N–Ga_i(+1)", "Ga_i(+1)"]}}, "stable_charges_in_HSE06": [3, 1], "charge_transition_levels": [{"transition": "(+3/+1)", "above_valence_band_eV": {"HSE06": 2.0, "r2SCAN": 1.4, "r2SCAN_in_the_large_cell": 1.4}, "below_conduction_band_in_HSE06_eV": 1.2}], "levels_of_metastable_charges_between": [{"transition": "(+3/+2)", "above_valence_band_eV": {"HSE06": 2.18, "r2SCAN": 1.55}, "below_conduction_band_in_HSE06_eV": 1.01}, {"transition": "(+2/+1)", "above_valence_band_eV": {"HSE06": 1.81, "r2SCAN": 1.24}, "below_conduction_band_in_HSE06_eV": 1.39}], "parts_alone": {"As_N": {"stable_charges_in_HSE06": [1, 0], "charge_transition_levels": [{"transition": "(+1/0)", "above_valence_band_eV": {"HSE06": 0.4, "r2SCAN": 0.06, "r2SCAN_in_the_large_cell": 0.05}, "below_conduction_band_in_HSE06_eV": 2.79}]}, "Ga_i": {"stable_charges_in_HSE06": [3, 2, 1], "charge_transition_levels": [{"transition": "(+3/+2)", "above_valence_band_eV": {"HSE06": 1.97, "r2SCAN": 1.33, "r2SCAN_in_the_large_cell": 1.33}, "below_conduction_band_in_HSE06_eV": 1.23}, {"transition": "(+2/+1)", "above_valence_band_eV": {"HSE06": 2.02, "r2SCAN": 1.51, "r2SCAN_in_the_large_cell": 1.51}, "below_conduction_band_in_HSE06_eV": 1.17}]}}, "states": [{"method": "HSE06", "charge": 5, "stable_for_fermi_levels_eV": null, "net_spin_μB": 0, "structure": "One Ga lies between the sites, with 4 N at 1.82 to 2.02 Å and 4 Ga at 2.39 to 2.67 Å. One Ga lies between the sites, with 3 N at 1.85 to 2.11 Å, 5 Ga at 2.39 to 2.71 Å and 1 As at 2.46 Å. One As lies on a 4-fold site of N, with 5 Ga at 2.37 to 2.46 Å. A 4-fold site of Ga is empty, 1.15 Å from the Ga, 1.41 Å from the Ga and 3.68 Å from the As.", "energy_eV": {"HSE06": -8250.941}, "of_which_Kumagai_Oba_correction_eV": 5.036}, {"method": "HSE06", "charge": 4, "stable_for_fermi_levels_eV": null, "net_spin_μB": 1, "structure": "One As lies on a 4-fold site of N, with 5 Ga at 2.37 to 2.49 Å. One Ga lies between the sites, with 3 N at 1.95 to 1.96 Å, 6 Ga at 2.46 to 2.61 Å and 1 As at 2.49 Å. Those two atoms are 2.49 Å apart. Its largest moments, in μB, are 0.40 on As.", "energy_eV": {"HSE06": -8252.379}, "of_which_Kumagai_Oba_correction_eV": 3.527}, {"method": "HSE06", "charge": 3, "stable_for_fermi_levels_eV": [0.0, 2.0], "net_spin_μB": 0, "structure": "One As lies on a 4-fold site of N, with 5 Ga at 2.30 to 2.46 Å. One Ga lies between the sites, with 3 N at 1.95 to 1.96 Å, 6 Ga at 2.45 to 2.62 Å and 1 As at 2.46 Å. Those two atoms are 2.47 Å apart.", "energy_eV": {"HSE06": -8253.182}, "of_which_Kumagai_Oba_correction_eV": 2.199, "nearest_atoms": ["As -0.73 0.43 -0.89", "Ga 0.73 -0.43 0.89", "N -0.71 -1.44 1.75", "N 0.89 1.32 1.75", "N 2.31 -1.33 1.65", "Ga -2.61 1.51 -0.12", "Ga -0.73 0.43 -3.22", "Ga -0.89 -1.83 -0.30", "Ga 1.16 1.68 -0.29", "Ga 2.56 -1.47 -0.42", "Ga -0.94 0.54 2.49", "Ga 0.84 -2.49 2.49", "Ga 2.58 0.52 2.49", "N 0.87 -2.39 -0.88", "N 2.53 0.45 -0.88"], "next_state_found": {"method": "HSE06", "higher_by_eV": {"HSE06": 0.29}, "net_spin_μB": 0, "structure": "One Ga lies between the sites, with 3 N at 1.93 to 2.28 Å, 1 As at 2.29 Å and 6 Ga at 2.40 to 2.73 Å. One As lies on a 4-fold site of N, with 5 Ga at 2.29 to 2.38 Å. Those two atoms are 2.29 Å apart."}}, {"method": "HSE06", "charge": 2, "stable_for_fermi_levels_eV": null, "net_spin_μB": 1, "structure": "One Ga lies between the sites, with 2 N at 1.89 to 2.03 Å, 1 As at 2.32 Å and 5 Ga at 2.39 to 2.71 Å. One As lies on a 4-fold site of N, with 5 Ga at 2.29 to 2.37 Å. Those two atoms are 2.32 Å apart. Of the host's other atoms, these have drawn apart: Ga–N from 1.95 to 2.86 Å. Its largest moments, in μB, are 0.29 on Ga, 0.13 on N and 0.13 on N.", "energy_eV": {"HSE06": -8250.997}, "of_which_Kumagai_Oba_correction_eV": 1.125}, {"method": "HSE06", "charge": 1, "stable_for_fermi_levels_eV": [2.0, 3.2], "net_spin_μB": 0, "structure": "One As lies on a 4-fold site of N, with 5 Ga at 2.30 to 2.43 Å. One Ga lies between the sites, with 2 N at 1.95 to 1.96 Å, 3 Ga at 2.16 to 2.67 Å and 1 As at 2.43 Å. Those two atoms are 2.43 Å apart. Of the host's other atoms, these have drawn together: Ga–Ga from 3.18 to 2.64 Å. Of the host's other atoms, these have drawn apart: N–Ga from 1.95 to 3.07 Å and Ga–N from 1.95 to 3.05 Å.", "energy_eV": {"HSE06": -8249.187}, "of_which_Kumagai_Oba_correction_eV": 0.405, "nearest_atoms": ["As -0.39 0.23 -1.13", "Ga 0.39 -0.23 1.13", "N 1.67 1.25 1.26", "N -0.26 -2.07 1.26", "Ga -1.06 0.59 2.51", "Ga -2.29 1.32 -0.41", "Ga -0.36 0.21 -3.46", "Ga 1.62 1.37 -0.63", "Ga -0.39 -2.08 -0.64"], "next_state_found": {"method": "HSE06", "higher_by_eV": {"HSE06": 0.04}, "net_spin_μB": 0, "structure": "One Ga lies between the sites, with 2 N at 1.88 to 2.20 Å, 4 Ga at 2.25 to 2.64 Å and 1 As at 2.37 Å. One As lies on a 4-fold site of N, with 5 Ga at 2.29 to 2.37 Å. Those two atoms are 2.37 Å apart. Of the host's other atoms, these have drawn apart: Ga–N from 1.95 to 3.30 Å."}}, {"method": "HSE06", "charge": 0, "stable_for_fermi_levels_eV": null, "net_spin_μB": 1, "structure": "One As lies on a 4-fold site of N, with 5 Ga at 2.28 to 2.45 Å. One Ga lies between the sites, with 1 N at 1.89 Å, 3 Ga at 2.17 to 2.49 Å and 1 As at 2.45 Å. Those two atoms are 2.45 Å apart. Of the host's other atoms, these have drawn apart: N–Ga from 1.95 to 3.46 Å. Its largest moments, in μB, are 0.35 on Ga and 0.11 on N.", "energy_eV": {"HSE06": -8245.755}, "of_which_Kumagai_Oba_correction_eV": 0}, {"method": "HSE06", "charge": -1, "stable_for_fermi_levels_eV": null, "net_spin_μB": 0, "structure": "One As lies on a 4-fold site of N, with 5 Ga at 2.26 to 2.45 Å. One Ga lies between the sites, with 2 N at 1.97 to 2.49 Å, 5 Ga at 2.19 to 2.65 Å and 1 As at 2.45 Å. Those two atoms are 2.45 Å apart. Of the host's other atoms, these have drawn apart: N–Ga from 1.95 to 3.31 Å.", "energy_eV": {"HSE06": -8242.097}, "of_which_Kumagai_Oba_correction_eV": -0.083}], "search": {"charges_tried": [-1, 0, 1, 2, 3, 4, 5], "r2SCAN_relaxations_in_the_small_cell": 424, "r2SCAN_relaxations_in_the_main_cell": 48, "HSE06_relaxations": 24}, "host_crystal": {"lattice": "relaxed in r²SCAN", "primitive_cell_Å": ["3.1830 0.0000 0.0000", "-1.5915 2.7566 0.0000", "0.0000 0.0000 5.1833"], "atoms_Å": ["Ga 0.0000 1.8377 0.0001", "Ga 1.5915 0.9189 2.5917", "N 0.0000 1.8377 1.9530", "N 1.5915 0.9189 4.5447"], "static_permittivity_in_r2SCAN_xx_yy_zz": [9.6, 9.6, 10.6], "supercells": {"small": {"atoms": 72, "nearest_image_Å": 9.9}, "main": {"atoms": 156, "nearest_image_Å": 12.6, "matrix": [[3, -1, 1], [-2, -3, 2], [1, -2, -2]], "k_point": [0.23, 0.27, 0.25]}, "large": {"atoms": 312, "nearest_image_Å": 16.4}}}, "run_times": ["search of many r²SCAN relaxations, four at a time, in the small cell, 11 runs (72 to 73 atoms): 861 to 1,672 s each on 16 vCPUs (AMD EPYC).", "r²SCAN relaxation, in the main cell, 49 runs: 49 to 345 s each on 8 vCPUs (AMD EPYC, Intel Xeon).", "HSE06 band edges, in the primitive cell (4 atoms): 11 s on 32 vCPUs (AMD EPYC).", "r²SCAN band edges, in the primitive cell, 2 runs (4 atoms): 6 to 9 s each on 32 vCPUs (AMD EPYC).", "HSE06 relaxation, in the main cell, 25 runs: 6 to 15 s each on one H100.", "r²SCAN relaxation, in the large cell: 58 s on 32 vCPUs (AMD EPYC).", "r²SCAN relaxation, in the large cell, 2 runs: 7 s each on one H100."]}